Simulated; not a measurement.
{"formula": "HfO2", "space_group": "P2_1/c", "property": "a dopant's or impurity's charge states, levels and formation energy", "of": {"defect": "interstitial Ni"}, "series": ["Guests between the atoms in HfO2 (P2_1/c)", "Ni between the atoms in different crystals"], "results": {"r²SCAN": {"method": {"name": "r²SCAN supercell at one k-point, searched from several starting structures in PBEsol, with more supplied afterwards, corrected for its size, and set against HSE06's band edges, with the energies of the states that are stable or nearly so from a larger supercell of 144 atoms", "program": "VASP 6.6.1 for the supercells and the alignment of the band edges, and our DFT code for the host's permittivities, gap in HSE06 and competing phases, with our own scripts for the search, the relaxations and the size correction", "known_error": "As it's run here, against 10 measured levels of interstitials (all in Si or Ge), this method was 0.08 eV off on average, or 7% of the gap (18% at worst), where guessing mid-gap is 27% off. Any that it didn't find in the gap (2) count as at its edge. That passed our mark. The tests of the method as it's run here weren't blind: the calculation, and our rules for which values count, were refined after results on those cases had been seen, though nothing was fitted to them. Formation energies were checked only for 8 interstitial 3d metals in Si, and were 0.43 eV (16%) from measured ones on average, and mostly too low.", "formation_energies": "They are VASP's, all lowered by 0.03 eV, which is our DFT code's difference from it on single points at a charge of +1, each with its own elements. That is because VASP's PAW files here are lighter. At a charge of +3 the shifted energy still lies about 0.16 eV above our DFT code's."}, "values": {"host_band_gap_in_HSE06_eV": 5.68, "stable_charges": [3, 2, 1, 0, -2], "further_charges_may_be_stable": true, "transition_levels": [{"charges": "+3/+2", "above_valence_band_eV": 0.68, "below_conduction_band_eV": 5.0}, {"charges": "+2/+1", "above_valence_band_eV": 2.71, "below_conduction_band_eV": 2.98}, {"charges": "+1/0", "above_valence_band_eV": 3.97, "below_conduction_band_eV": 1.71}, {"charges": "0/-2", "above_valence_band_eV": 5.07, "below_conduction_band_eV": 0.62}], "formation_energy_with_fermi_level_at_valence_band_top_eV": {"+3": -4.11, "+2": -3.43, "+1": -0.72, "0": 3.25, "-1": 8.55, "-2": 13.38}, "formation_energy_with_fermi_level_in_mid_gap_eV": 2.12, "growth_for_these_energies": {"favours_the_defect": "most", "chemical_potentials_from_elements_at_0_K_eV": {"Ni": 0.0}, "in_equilibrium_with": ["elemental Ni"]}, "unpaired_electrons": {"+3": 1, "+2": 0, "+1": 1, "0": 0, "-2": 0}, "capture_of_a_carrier": {"charge_before": 2, "captures": "electron", "zero_phonon_line_eV": 2.98, "relaxation_energy_eV": 1.16, "mean_phonon_energy_meV": 70, "huang_rhys_factor": 16.6, "classical_barrier_to_nonradiative_capture_eV": 0.71, "emission_peak_if_radiative_eV": 1.82, "emission_width_at_300_K_eV": 0.72}}, "bader_charges": {"method": "Bader's partition of r²SCAN's density in our DFT code, on VASP's structures and spins, in units of e. They are usually much smaller than formal charges.", "by_the_cell's_charge": {"+3": {"guest": 1.3, "nearest_neighbours": [{"element": "O", "count": 4, "mean_charge": -1.23, "in_the_perfect_crystal": -1.34}]}, "+2": {"guest": 0.96, "nearest_neighbours": [{"element": "O", "count": 4, "mean_charge": -1.26, "in_the_perfect_crystal": -1.34}]}, "+1": {"guest": 0.69, "nearest_neighbours": [{"element": "O", "count": 4, "mean_charge": -1.33, "in_the_perfect_crystal": -1.34}]}, "0": {"guest": 0.27, "nearest_neighbours": [{"element": "O", "count": 3, "mean_charge": -1.33, "in_the_perfect_crystal": -1.36}]}, "−2": {"guest": -0.49, "nearest_neighbours": [{"element": "O", "count": 3, "mean_charge": -1.36, "in_the_perfect_crystal": -1.37}]}}}, "second_code": {"method": "Our DFT code repeated the stable states in r²SCAN as single points on VASP's structures and spins, with its own PAW files and its own energies of the elements. It then searched each for a lower electronic state, with the spin free and the atoms held. The structures, the band edges, any change in a larger supercell and any hydrogen-like estimate are taken from the first calculation, so those aren't checked.", "levels_above_valence_band": {"(+3/+2)": {"VASP_eV": 0.68, "dft_eV": 0.76, "difference_as_percent_of_the_gap": 1.4}, "(+2/+1)": {"VASP_eV": 2.71, "dft_eV": 2.79, "difference_as_percent_of_the_gap": 1.4}, "(+1/0)": {"VASP_eV": 3.97, "dft_eV": 4.03, "difference_as_percent_of_the_gap": 1.1}, "(0/−2)": {"VASP_eV": 5.07, "dft_eV": 5.07, "difference_as_percent_of_the_gap": 0.1}}, "formation_energy_from_the_elements_in_mid_gap": {"VASP_eV": 2.15, "dft_eV": 2.12, "difference_as_percent": -1.3}, "search_by_charge": {"+3": "It found no state more than 0.05 eV lower.", "+2": "It found no state more than 0.05 eV lower.", "+1": "It found no state more than 0.05 eV lower.", "0": "It found no state more than 0.05 eV lower.", "−2": "It found no state more than 0.05 eV lower."}}, "g0w0": {"method": "Our DFT code ran G₀W₀ from r²SCAN, without spin–orbit coupling, on the host's own cell, with a k-mesh of 3×3×3, and on the defect's closed shells, with the supercell's 72 sites and one k-point. A closed shell's quasiparticle gives the level with the atoms held, and our own code corrects that for the cell's size, taking its charge as a point. VASP's energy of the relaxation that follows is added where an electron leaves, and subtracted where one arrives. A level that takes several electrons at once is the mean of its steps. These levels weren't converged in the cell's size or checked against measurements, and a d or f level can depend strongly on the functional from which G₀W₀ starts.", "host's_gap_eV": 6.11, "levels": {"(+3/+2)": {"r²SCAN's_level_as_percent_of_HSE06's_gap": 12, "G₀W₀'s_level_above_its_valence_band_eV": 0.57, "as_percent_of_its_gap": 9, "steps": [{"from_charge": 2, "to_charge": 3, "G₀W₀'s_level_with_the_atoms_held_eV": -0.01, "r²SCAN's_relaxation_energy_eV": 0.65, "change_in_a_larger_supercell_eV": -0.07}]}, "(+2/+1)": {"r²SCAN's_level_as_percent_of_HSE06's_gap": 48, "G₀W₀'s_level_above_its_valence_band_eV": 2.82, "as_percent_of_its_gap": 46, "steps": [{"from_charge": 2, "to_charge": 1, "G₀W₀'s_level_with_the_atoms_held_eV": 3.96, "r²SCAN's_relaxation_energy_eV": 1.16, "change_in_a_larger_supercell_eV": 0.02}]}, "(+1/0)": {"r²SCAN's_level_as_percent_of_HSE06's_gap": 70, "G₀W₀'s_level_above_its_valence_band_eV": 4.24, "as_percent_of_its_gap": 69, "steps": [{"from_charge": 0, "to_charge": 1, "G₀W₀'s_level_with_the_atoms_held_eV": 2.63, "r²SCAN's_relaxation_energy_eV": 1.59, "change_in_a_larger_supercell_eV": 0.02}]}}}}, "HSE06": {"method": {"name": "HSE06 supercell at one k-point, with the atoms relaxed from where r²SCAN left them after a search in PBEsol, and also from where the other hybrid did, and from the structures that were supplied afterwards, and corrected for its size, with r²SCAN's changes of energy in a larger supercell of 144 atoms", "program": "Our DFT code, after the semilocal runs in VASP 6.6.1, with our own scripts for the search, the relaxations and the size correction", "known_error": "As it's run here, against 9 measured levels of interstitials (all in Si or Ge), this method was 0.13 eV off on average, or 12% of the gap (28% at worst), where guessing mid-gap is 26% off. Any that it didn't find in the gap (2) count as at its edge. That missed our pass mark, since it lacked over a fifth of the levels. It gave no value for 1 more. The tests of the method as it's run here weren't blind: the calculation, and our rules for which values count, were refined after results on those cases had been seen, though nothing was fitted to them."}, "values": {"host_band_gap_eV": 5.72, "stable_charges": [3, 2, 1, 0, -2], "further_charges_may_be_stable": true, "transition_levels": [{"charges": "+3/+2", "above_valence_band_eV": 0.45, "below_conduction_band_eV": 5.27}, {"charges": "+2/+1", "above_valence_band_eV": 2.72, "below_conduction_band_eV": 3.01}, {"charges": "+1/0", "above_valence_band_eV": 4.57, "below_conduction_band_eV": 1.16}, {"charges": "0/-2", "above_valence_band_eV": 5.26, "below_conduction_band_eV": 0.47}], "capture_of_a_carrier": {"charge_before": 2, "captures": "electron", "zero_phonon_line_eV": 3.01, "relaxation_energy_eV": 1.4, "mean_phonon_energy_meV": 73, "huang_rhys_factor": 19.2, "classical_barrier_to_nonradiative_capture_eV": 0.46, "emission_peak_if_radiative_eV": 1.61, "emission_width_at_300_K_eV": 0.8}}}, "DD-RSH-CAM": {"method": {"name": "DD-RSH-CAM supercell at one k-point, with the atoms relaxed from where r²SCAN left them after a search in PBEsol, and also from where the other hybrid did, and from the structures that were supplied afterwards, and corrected for its size, with r²SCAN's changes of energy in a larger supercell of 144 atoms", "program": "Our DFT code, after the semilocal runs in VASP 6.6.1, with our own scripts for the search, the relaxations and the size correction", "known_error": "As it's run here, against 9 measured levels of interstitials (all in Si or Ge), this method was 0.23 eV off on average, or 20% of the gap (54% at worst), and mostly too high, where guessing mid-gap is 26% off. Any that it didn't find in the gap (2) count as at its edge. That missed our pass mark, since it lacked over a fifth of the levels. It gave no value for 1 more. The tests of the method as it's run here weren't blind: the calculation, and our rules for which values count, were refined after results on those cases had been seen, though nothing was fitted to them."}, "values": {"host_band_gap_eV": 6.84, "stable_charges": null, "transition_levels": [{"charges": "+2/+1", "above_valence_band_eV": 3.99, "below_conduction_band_eV": 2.86}, {"charges": "+1/-1", "above_valence_band_eV": 6.0, "below_conduction_band_eV": 0.84}, {"charges": "-1/-2", "above_valence_band_eV": 6.67, "below_conduction_band_eV": 0.18}], "capture_of_a_carrier": {"charge_before": 1, "captures": "hole", "zero_phonon_line_eV": 3.99, "relaxation_energy_eV": 1.03, "mean_phonon_energy_meV": 61, "huang_rhys_factor": 17.0, "classical_barrier_to_nonradiative_capture_eV": 2.12, "emission_peak_if_radiative_eV": 2.96, "emission_width_at_300_K_eV": 0.65}}}}, "agreement": "The functionals r²SCAN and HSE06 agree that this defect can turn positive (a donor level) or negative (an acceptor level), and that it is stable at a charge of +3, +2, +1, 0 and −2. A level counts here however deep it is, and needn't dope the crystal. Further charges may be stable in each. The defect has no settled list of charges in DD-RSH-CAM. Of the levels that can be compared, (+2/+1) differs most: r²SCAN, HSE06 and DD-RSH-CAM put it 48%, 48% and 58% of the way up their gaps, and differ by 10% of the gap. These results aren't independent: they share the structures that were supplied, the hybrids otherwise start from r²SCAN's structures and spins, or from each other's, and try no other charge, and r²SCAN takes HSE06's band edges. At a charge of +4 the two hybrids ended in different structures. Each tried the other's only where its notes say so, and no value of r²SCAN's comes from either. At a charge of +4 their spins differ, with a net moment of 0 μB in r²SCAN, 0 μB in HSE06 and 2 μB in DD-RSH-CAM. At a charge of +2 their spins differ, with a net moment of 0 μB in r²SCAN, 0 μB in HSE06 and 2 μB in DD-RSH-CAM.", "formation_energy_from_the_elements_in_mid_gap": {"about": "The guest comes from its element at 0 K, and any atom that it replaces returns to its own, so no compound limits their chemical potentials. The Fermi level is in the middle of HSE06's gap, and each method has its own lowest charge there. The elements have r²SCAN's structures and magnetic orders in each method, but for weak moments and moves worth under 0.05 eV, and any change that r²SCAN found in a larger supercell is added in each. Unless it's noted otherwise, the r²SCAN and rev-vdW-DF2 values are VASP's, shifted by our DFT code's difference from it on single points in r²SCAN. The HSE06 value comes from the same code and supercells as its levels, with no dispersion forces. The rev-vdW-DF2 value comes from single points in VASP on r²SCAN's structures and spins, at each charge within 0.5 eV of the lowest in r²SCAN. HSE06's and rev-vdW-DF2's formation energies haven't been checked against measurements. HSE06's value rests on elemental Ni, and a hybrid is poorly suited to a magnetic metal.", "r²SCAN": {"program": "VASP, shifted towards our DFT code", "charge": 1, "energy_eV": 2.12}, "HSE06": {"program": "our DFT code", "charge": 1, "energy_eV": 1.49, "by_charge_with_fermi_level_at_valence_band_top_eV": {"+3": -4.54, "+2": -4.08, "+1": -1.37, "0": 3.2, "−2": 13.71}}, "rev-vdW-DF2": {"program": "VASP, shifted towards our DFT code", "charge": 1, "energy_eV": 2.37}, "agreement": {"on_the_sign": "they agree", "spread_eV": 0.88, "spread_as_percent_of_the_mean_size": 44}}, "explaining_quantities": {"about": "These are for the first supercell, and the charges that came out stable, except those whose energy is only an estimate. Each functional relaxes from the last one's structure, and stops once it's predicted to gain under 8 meV more (16 in r²SCAN, after its first step), so distances may be a few hundredths of an Å off its own minimum, or still the last one's. One k-point can split bonds that should be equal, by as much as 6% for a soft centre in a narrow gap, and so a splitting of that size doesn't show a real distortion. A guest's move off its site may be false too. Orbitals are Kohn–Sham ones at the supercell's one k-point, which misses the band edges, and count from that functional's own valence-band top with no correction for the cell's charge, so they aren't transition levels. The nearest atoms needn't all be bonded.", "host_band_edges_on_r²SCAN's_structure_with_the_mean_potentials_aligned": {"r²SCAN": {"valence_band_top_eV": 0.0, "conduction_band_bottom_eV": 4.55}, "HSE06": {"valence_band_top_eV": -0.7, "conduction_band_bottom_eV": 4.98}}, "host_static_permittivity_in_r²SCAN_principal_values": [14.6, 18.2, 20.1], "r²SCAN": {"moments_and_shares": "within VASP's atomic spheres", "by_charge": {"+3": {"nearest_atoms_Å": {"O": [1.85, 1.85, 1.85, 1.85]}, "largest_move_of_a_host_atom_Å": 0.34, "the_cell's_moment_μB": 1, "moment_on_the_guest_μB": 0.85, "highest_filled_orbital": {"eV": -0.17, "percent_on_the_guest": 3}, "lowest_empty_orbital": {"eV": 0.64, "percent_on_the_guest": 76}}, "+2": {"no_atom_moved_in_this_functional": true, "nearest_atoms_Å": {"O": [1.85, 1.85, 1.86, 1.86]}, "largest_move_of_a_host_atom_Å": 0.25, "the_cell's_moment_μB": 0, "highest_filled_orbital": {"eV": 0.55, "percent_on_the_guest": 83}, "lowest_empty_orbital": {"eV": 2.74, "percent_on_the_guest": 66}}, "+1": {"no_atom_moved_in_this_functional": true, "nearest_atoms_Å": {"O": [1.97, 1.98, 1.98, 1.98]}, "largest_move_of_a_host_atom_Å": 0.21, "the_cell's_moment_μB": 1, "moment_on_the_guest_μB": 0.86, "highest_filled_orbital": {"eV": 1.92, "percent_on_the_guest": 65}, "lowest_empty_orbital": {"eV": 4.56, "percent_on_the_guest": 8}}, "0": {"no_atom_moved_in_this_functional": true, "nearest_atoms_Å": {"O": [1.86, 1.93, 2.02, 2.3]}, "largest_move_of_a_host_atom_Å": 0.16, "the_cell's_moment_μB": 0, "highest_filled_orbital": {"eV": 2.24, "percent_on_the_guest": 76}, "lowest_empty_orbital": {"eV": 4.82, "percent_on_the_guest": 3}}, "-2": {"nearest_atoms_Å": {"O": [1.95, 2.11, 2.17], "Hf": [2.47]}, "largest_move_of_a_host_atom_Å": 1.02, "the_cell's_moment_μB": 0, "highest_filled_orbital": {"eV": 2.67, "percent_on_the_guest": 27}, "lowest_empty_orbital": {"eV": 4.81, "percent_on_the_guest": 7}}}}, "HSE06": {"moments_and_shares": "Hirshfeld's and Voronoi's, in our DFT code", "by_charge": {"+3": {"nearest_atoms_Å": {"O": [1.82, 1.83, 1.83, 1.83]}, "largest_move_of_a_host_atom_Å": 0.34, "the_cell's_moment_μB": 1, "moment_on_the_guest_μB": 0.94, "highest_filled_orbital": {"eV": -0.17, "percent_on_the_guest": 0}, "lowest_empty_orbital": {"eV": 2.41, "percent_on_the_guest": 77}}, "+2": {"nearest_atoms_Å": {"O": [1.85, 1.85, 1.85, 1.85]}, "largest_move_of_a_host_atom_Å": 0.27, "the_cell's_moment_μB": 0, "highest_filled_orbital": {"eV": -0.04, "percent_on_the_guest": 58}, "lowest_empty_orbital": {"eV": 4.75, "percent_on_the_guest": 60}}, "+1": {"nearest_atoms_Å": {"O": [1.98, 1.98, 1.99, 1.99]}, "largest_move_of_a_host_atom_Å": 0.21, "the_cell's_moment_μB": 1, "moment_on_the_guest_μB": 0.89, "highest_filled_orbital": {"eV": 1.51, "percent_on_the_guest": 49}, "lowest_empty_orbital": {"eV": 5.73, "percent_on_the_guest": 8}}, "0": {"nearest_atoms_Å": {"O": [1.87, 1.93, 2.03, 2.31]}, "largest_move_of_a_host_atom_Å": 0.18, "the_cell's_moment_μB": 0, "highest_filled_orbital": {"eV": 2.43, "percent_on_the_guest": 62}, "lowest_empty_orbital": {"eV": 5.99, "percent_on_the_guest": 3}}, "-2": {"nearest_atoms_Å": {"O": [1.95, 2.1, 2.18], "Hf": [2.48]}, "largest_move_of_a_host_atom_Å": 1.02, "the_cell's_moment_μB": 0, "highest_filled_orbital": {"eV": 3.21, "percent_on_the_guest": 28}, "lowest_empty_orbital": {"eV": 5.96, "percent_on_the_guest": 9}}}}, "DD-RSH-CAM": {"moments_and_shares": "Hirshfeld's and Voronoi's, in our DFT code", "by_charge": {"+4": {"is_settled": false, "nearest_atoms_Å": {"O": [1.82, 1.82, 1.83, 1.83]}, "largest_move_of_a_host_atom_Å": 0.33, "the_cell's_moment_μB": 2, "moment_on_the_guest_μB": 1.25, "highest_filled_orbital": {"eV": -0.16, "percent_on_the_guest": 0}, "lowest_empty_orbital": {"eV": 3.17, "percent_on_the_guest": 0}}, "+2": {"is_settled": false, "nearest_atoms_Å": {"O": [1.93, 1.93, 1.95, 1.95]}, "largest_move_of_a_host_atom_Å": 0.29, "the_cell's_moment_μB": 2, "moment_on_the_guest_μB": 1.78, "highest_filled_orbital": {"eV": 0.01, "percent_on_the_guest": 9}, "lowest_empty_orbital": {"eV": 6.59, "percent_on_the_guest": 64}}, "+1": {"is_settled": false, "nearest_atoms_Å": {"O": [1.97, 1.97, 1.99, 1.99]}, "largest_move_of_a_host_atom_Å": 0.21, "the_cell's_moment_μB": 1, "moment_on_the_guest_μB": 0.98, "highest_filled_orbital": {"eV": 1.48, "percent_on_the_guest": 79}, "lowest_empty_orbital": {"eV": 6.85, "percent_on_the_guest": 8}}, "-1": {"is_settled": false, "nearest_atoms_Å": {"O": [1.98, 1.98, 2.15, 2.3]}, "largest_move_of_a_host_atom_Å": 0.31, "the_cell's_moment_μB": 1, "moment_on_the_guest_μB": 0.93, "highest_filled_orbital": {"eV": 4.67, "percent_on_the_guest": 24}, "lowest_empty_orbital": {"eV": 7.11, "percent_on_the_guest": 0}}, "-2": {"is_settled": false, "nearest_atoms_Å": {"O": [1.93, 2.09, 2.22], "Hf": [2.53]}, "largest_move_of_a_host_atom_Å": 0.99, "the_cell's_moment_μB": 0, "moment_on_the_guest_μB": -0.69, "highest_filled_orbital": {"eV": 4.48, "percent_on_the_guest": 34}, "lowest_empty_orbital": {"eV": 7.01, "percent_on_the_guest": 10}}}}}, "structure": {"host": {"relaxed_in": "r²SCAN", "relaxed_by": "our DFT code", "cell": {"a": 5.113, "b": 5.182, "c": 5.295, "beta": 99.47}, "sites": [["Hf", "4e", 0.2237, 0.0419, 0.2917], ["O", "4e", 0.052, 0.7423, 0.5215], ["O", "4e", 0.4299, 0.1661, 0.6561]], "starting_structure": "a measured one from the Crystallography Open Database"}, "defect_in_r²SCAN": {"supercell_vectors_Å": [[5.978, -5.182, -5.23], [5.978, 5.182, -5.23], [3.385, 0.0, 10.441]], "the_16_nearest_atoms_from_the_guest_by_charge_Å": {"+3": [["O", -0.58, -1.57, 0.79], ["O", -0.06, 0.84, 1.64], ["O", -0.11, -0.76, -1.68], ["O", 0.39, 1.63, -0.79], ["O", 2.08, -1.1, -0.11], ["Hf", 1.84, 0.3, -1.74], ["Hf", -2.02, -0.16, 1.66], ["O", -2.38, 1.27, 0.11], ["Hf", 1.22, 2.52, 1.09], ["Hf", -1.4, -2.41, -1.12], ["O", 2.75, 1.35, 0.05], ["O", -2.91, -1.22, -0.09], ["Hf", 1.19, -2.77, 1.1], ["O", 1.76, -1.28, 2.5], ["Hf", -1.39, 2.87, -1.11], ["O", -1.96, 1.39, -2.51]], "+2": [["O", -0.01, 0.81, -1.67], ["O", 0.02, -0.8, 1.67], ["O", 0.47, -1.62, -0.79], ["O", -0.46, 1.62, 0.79], ["Hf", 1.9, -0.19, -1.63], ["Hf", -1.89, 0.2, 1.64], ["O", -2.36, -1.26, 0.14], ["O", 2.38, 1.27, -0.14], ["Hf", -1.29, 2.43, -1.08], ["Hf", 1.3, -2.42, 1.09], ["O", -2.83, 1.26, -0.06], ["O", 2.83, -1.26, 0.08], ["Hf", -1.28, -2.81, -1.08], ["Hf", 1.29, 2.82, 1.09], ["O", -1.86, -1.33, -2.48], ["O", 1.87, 1.33, 2.48]], "+1": [["O", 0.52, -1.71, -0.84], ["O", 0.0, 0.87, -1.78], ["O", -0.51, 1.71, 0.85], ["O", 0.01, -0.86, 1.78], ["Hf", -1.83, 0.2, 1.64], ["Hf", 1.84, -0.19, -1.63], ["O", -2.36, -1.26, 0.14], ["O", 2.37, 1.27, -0.14], ["Hf", -1.27, 2.4, -1.08], ["Hf", 1.28, -2.4, 1.08], ["O", -2.83, 1.26, -0.07], ["O", 2.84, -1.25, 0.08], ["Hf", -1.25, -2.81, -1.09], ["Hf", 1.26, 2.81, 1.09], ["O", -1.86, -1.32, -2.48], ["O", 1.87, 1.33, 2.48]], "0": [["O", -0.83, -1.33, 1.01], ["O", 1.46, 0.87, -0.91], ["O", -1.37, 1.47, 0.06], ["O", 1.09, 1.05, 1.73], ["Hf", 0.86, -0.62, -2.38], ["Hf", 0.44, 2.55, 0.31], ["Hf", -2.54, -0.15, 0.73], ["Hf", 2.63, -0.18, 0.72], ["Hf", 0.48, -2.72, 0.21], ["O", -0.87, 0.51, -2.62], ["O", -0.26, -2.21, -1.73], ["O", 2.13, -1.68, -0.76], ["Hf", 0.0, -0.59, 2.91], ["O", 1.56, -1.68, 1.93], ["O", -1.72, 0.47, 2.59], ["Hf", -2.04, 2.03, -1.91]], "-2": [["O", -1.34, 1.42, -0.07], ["O", 1.57, 0.88, -1.1], ["O", 1.13, 1.01, 1.56], ["Hf", -2.36, -0.37, 0.62], ["Hf", 0.48, 2.51, 0.14], ["Hf", 0.86, -0.69, -2.42], ["Hf", 2.61, -0.25, 0.54], ["Hf", 0.33, -2.67, 0.13], ["O", -1.2, -2.06, 1.38], ["Hf", -0.02, -0.71, 2.69], ["O", -0.83, 0.45, -2.76], ["O", 2.16, -1.76, -0.9], ["O", -0.27, -2.32, -1.87], ["O", 1.61, -1.77, 1.82], ["O", -1.7, 0.39, 2.46], ["Hf", -2.02, 1.94, -2.02]]}}}, "notes": {"on all the methods": ["Charges from +4 to −2 were calculated, in a supercell of 72 atoms whose images lie 9.5 Å apart. There, at one mean-value k-point, away from Γ, VASP relaxed 87 defect structures with PBEsol, and then, with r²SCAN, the best at each charge that the defect held. A relaxation stops, often at its first step in the second functional, once it is predicted to gain under 4 meV more in the first or 8 meV in the second (16 after its first step), and that gain is counted. One that runs out of steps may have up to 50 meV left. The size correction (after Kumagai and Oba) uses a static permittivity of 15 to 20 by axis. Of the structures in PBEsol, 40 began from random places, at charges of +3, +2, +1 and 0. Where PBEsol left other forms near the best there, the lowest few were relaxed in r²SCAN too. Last, ten in PBEsol began from the best structure of a nearby charge. That stage, with its finds carried to nearby charges, lowered the first supercell's own state by 0.14 eV at +3. Since the first supercell's size can decide between close structures, one more of them, at a charge of +1, was relaxed in r²SCAN in a larger one too. No clearly lower state came of that. After all that, two more structures were supplied, since other runs of ours suggested a lower state or a further stable charge. At −1 and −2 there were two from a separate search of ours for the same defect, in r²SCAN and HSE06, whose moves of the atoms were copied from a wider supercell. Each was relaxed in r²SCAN in the first supercell and, if it was sound there, in the larger one, which decides. At −1 and −2 it gave the only state that the defect holds by itself in r²SCAN. This study's search in PBEsol hadn't reached −1 and −2. No such find was supplied at other charges, whose changes in the larger supercell stay as they were.", "But for what was supplied, only its likeliest places and some random ones were calculated, so a lower one may have been missed.", "A guest that takes a host atom's site, and leaves that atom between the others, can count as this defect too, but the search often misses such forms. The values aren't compared with those of the two as separate defects, which may cost less.", "Only the nearest neighbours are listed, so longer bonds may be left out.", "Every value leaves out spin–orbit coupling, which in r²SCAN hardly changes the host's gap.", "The host was relaxed with its symmetry kept. On a coarser k-mesh that both codes took, VASP's gap with the supercell's PAW files differs from our DFT code's in HSE06 by −0.087 eV (−1.5%), and in DD-RSH-CAM by −0.165 eV (−2.4%). The conduction-band bottom is set by our DFT code's gap, so depths below it from VASP's cells would change by as much against VASP's own.", "DD-RSH-CAM's share of exact exchange comes from the electronic permittivity in r²SCAN, and wasn't made self-consistent. Fitted to the screening in the random-phase approximation on r²SCAN's bands, its inverse range is 1.51 Å⁻¹.", "The search can still miss a lower structure. In 91 settled defects of a random sample, twelve further random starting structures at each charge that they held lowered the least energy at some Fermi level by over 0.1 eV in 11, in r²SCAN's first supercell. The median of those falls was 0.4 eV (17% of the gap), and the largest 1.9 eV. Counting unstable charges too, 27 of 424 states fell by over 0.1 eV. This record's values include no such further random structures.", "At a charge of +3, the stage with random starts replaced the search's earlier state, for a gain of under 0.5 eV. That earlier state didn't go on to any larger supercell or hybrid, where it could be the lower. ", "To scale any error here, 0.1 eV is 1.8% of this crystal's gap in HSE06. The tests and other runs of ours that the methods' notes cite mostly used earlier builds of the programs."], "on r²SCAN": ["Aligned by the mean electrostatic potential, HSE06's valence-band top lies 0.70 eV below r²SCAN's, and its conduction-band bottom 0.43 eV above r²SCAN's, whose gap is 4.55 eV with the supercell's settings. Unless it is said below, a deep level stays put while those edges move, so its depth changes by that edge's shift.", "With r²SCAN, VASP also relaxed the states that are stable or nearly so in a larger supercell, of 144 atoms whose images lie 12.4 Å apart, and corrected them likewise. That changed their energies by +0.03 eV at +3, −0.03 eV at +2, −0.01 eV at +1, +0.01 eV at 0, +0.01 eV at −1 and −0.01 eV at −2. The results include those changes, while the structures and the relaxation that follows a capture are the first cell's. Any other charge takes the change of the nearest one that was repeated. Counting from the valence-band top, the first cell alone gave (+3/+2) at 0.74 eV; (+2/+1) at 2.68 eV; (+1/0) at 3.95 eV; (0/−2) at 5.07 eV.", "The level (0/−2) takes more than one electron at once (negative U), and there the charge −1 lies 0.23 eV higher.", "At a charge of +2, it has 4 O at 1.86 Å. At a charge of +1, with one unpaired electron and 79% of the atoms' spin on one Ni, it has 4 O at 1.98 Å. At a charge of +3, with one unpaired electron and 75% of the atoms' spin on one Ni, it has 4 O at 1.85 Å. At a charge of 0, it has 3 O at 1.86 to 2.02 Å. At a charge of −2, it has 3 O at 1.95 to 2.17 Å, and one O atom has moved 1.0 Å away from it.", "At a charge of +4 it or the atoms near it can rearrange, but the best such structure that was found isn't stable: it has 6 O at 1.83 to 2.05 Å.", "At a charge of +2 the defect can capture an electron from the conduction-band bottom, which frees 2.98 eV. The atoms then move, by 1.9 amu^½ Å in mass-weighted distance, and give 1.16 eV to phonons, so the emission peaks at 1.82 eV. Of that relaxation, 0.32 eV is the correction for the cell's size, mostly for the ions' polarisation beyond it. The motion and its forces are only those within the cell. By the forces that set off that motion, the phonons' mean energy is 70 meV, and so the Huang–Rhys factor is 17. That makes the band 0.67 eV wide at half its height in the cold, and 0.72 eV at 300 K. The two states' parabolas cross 0.71 eV up, which is the classical barrier to capture without light. Any error in HSE06's gap passes into these energies. Stiff modes rule the phonons' mean energy, so the Huang–Rhys factor is a lower bound. This isn't the light of a transition within Ni's own d or f shells, which wasn't calculated. In our tests of an earlier version of this method in GaN, emission peaks were 0.15 to 0.9 eV too low, or 4 to 26% of its gap.", "Where Ni has a partly filled d or f shell, its levels are less sure, since r²SCAN misplaces such a shell. At a charge of +4 a state with two unpaired electrons lay lowest in PBEsol, but had some of its charge in a band. So the one that was kept, with no unpaired electrons, may be an excited state, and that charge more stable than it seems. The study stops at a charge of −2, though the defect may have room for more electrons. So a level may be missing, and the formation energy too high where the Fermi level is high.", "No formation energy is given at a charge of +4, where the spin that lay lowest in PBEsol had some of its charge in a band, so that the one that was kept may be an excited state.", "With the Fermi level less than 1.71 eV above the valence-band top its energy is below zero, so it would form until it had pushed the Fermi level back.", "The level (+3/+2) lies inside r²SCAN's own valence band, and would leave the gap if it moved with that edge to HSE06's. HSE06 often makes so wide a gap too narrow, by a few tenths of an eV or, in the widest, by over 2 eV, so levels may lie further from one edge or both than is given, and one just inside the true gap may be missed. The edges' error also passes into the formation energies of charged states, and of those with a shallow or localised carrier.", "The chemical potentials rest on energies at 0 K in r²SCAN, by our DFT code, of the elements, the host and any competing phases, each relaxed within its symmetry and searched for lower magnetic states in small cells. Those phases were picked from lists of known and predicted crystals by earlier calculations and learned potentials' estimates, so one may have been missed. Unmeasured cells that seem to be only the host with a little of the guest weren't counted."], "on HSE06": ["Our DFT code then relaxed the perfect cell and ten of the defect's structures in HSE06, on the same lattice. The perfect cell's atoms hardly moved. The valence-band top and the gap of 5.72 eV are HSE06's by our DFT code for the crystal's own cell, whose atoms were relaxed likewise, but on a k-mesh and with its symmetry kept. That widened the gap by 0.04 eV.", "At each structure's end our DFT code searched for a lower electronic state, with the net spin free. The atoms were held in that search, so it can miss a state that is lower only once they have moved. For the states that count it found none more than 0.03 eV lower.", "At a charge of +2 the defect was also relaxed from the structure and spin that it has in DD-RSH-CAM, which gave no clearly lower state that it holds tightly. At a charge of 0 the defect was also relaxed from the structure and spin that it has in DD-RSH-CAM, which gave no clearly lower state that it holds tightly. Last, this hybrid relaxed the defect straight from each supplied structure. At −1 and −2 that gave the state that counts, whose gain on relaxing is from there.", "With r²SCAN, VASP also relaxed the states that are stable or nearly so in a larger supercell, of 144 atoms whose images lie 12.4 Å apart, and corrected them likewise. That changed their energies by +0.03 eV at +3, −0.03 eV at +2, −0.01 eV at +1, +0.01 eV at 0, +0.01 eV at −1 and −0.01 eV at −2. HSE06 wasn't run in that cell, and its energies at those charges are given the same changes. Any other charge takes the change of the nearest one that was repeated.", "As the Fermi level rises through the gap, the defect's charge goes from +3 to +2, then +1, then 0, then −2. (+3/+2) lies 0.45 eV above the valence-band top and 5.27 eV below the conduction-band bottom. (+2/+1) lies 2.72 eV above the valence-band top and 3.01 eV below the conduction-band bottom. (+1/0) lies 4.57 eV above the valence-band top and 1.16 eV below the conduction-band bottom. (0/−2) lies 5.26 eV above the valence-band top and 0.47 eV below the conduction-band bottom. It takes more than one electron at once (negative U), and there the charge −1 lies 0.16 eV higher.", "Counting from the valence-band top, the study from r²SCAN's energies, in HSE06's gap of 5.68 eV on r²SCAN's structure, has (+3/+2) at 0.68 eV; (+2/+1) at 2.71 eV; (+1/0) at 3.97 eV; (0/−2) at 5.07 eV.", "At a charge of +2, it has 4 O at 1.85 Å. At a charge of +3, with one unpaired electron and 80% of the atoms' spin on one Ni, it has 4 O at 1.83 Å. At a charge of +1, with one unpaired electron and 82% of the atoms' spin on one Ni, it has 4 O at 1.98 Å. At a charge of 0, it has 3 O at 1.87 to 2.03 Å. At a charge of −2, it has 3 O at 1.95 to 2.18 Å, and one O atom has moved 1.0 Å away from it.", "The defect's own relaxation in HSE06 gained 0.07 eV at +4, 0.03 eV at +3, 0.02 eV at +2, 0.01 eV at +1, 0.01 eV at 0, 0.16 eV at −1 and 0.26 eV at −2.", "At a charge of +2 the defect can capture an electron from the conduction-band bottom, which frees 3.01 eV. The atoms then move, by 2.1 amu^½ Å in mass-weighted distance, and give 1.40 eV to phonons, so the emission peaks at 1.61 eV. Of that relaxation, 0.33 eV is the correction for the cell's size, mostly for the ions' polarisation beyond it. The motion and its forces are only those within the cell. By the forces that set off that motion, the phonons' mean energy is 73 meV, and so the Huang–Rhys factor is 19. That makes the band 0.75 eV wide at half its height in the cold, and 0.80 eV at 300 K. The two states' parabolas cross 0.46 eV up, which is the classical barrier to capture without light. Any error in HSE06's gap passes into these energies. Stiff modes rule the phonons' mean energy, so the Huang–Rhys factor is a lower bound. This isn't the light of a transition within Ni's own d or f shells, which wasn't calculated. This hybrid's light, as it's calculated here, wasn't checked against measurement.", "Where Ni has a partly filled d or f shell, its levels are less sure, since its starting structures and spins come mostly from semilocal functionals, and a hybrid too can misplace such a shell. The study stops at a charge of −2, though the defect may have room for more electrons. So a level may be missing where the Fermi level is high.", "HSE06 often makes so wide a gap too narrow, by a few tenths of an eV or, in the widest, by over 2 eV, so levels may lie further from one edge or both than is given, and one just inside the true gap may be missed."], "on DD-RSH-CAM": ["Our DFT code then relaxed the perfect cell and ten of the defect's structures in DD-RSH-CAM, on the same lattice. The perfect cell's atoms moved by up to 0.02 Å, which gained 0.04 eV, and the defect's structures were given the same moves beforehand. The valence-band top and the gap of 6.84 eV are DD-RSH-CAM's by our DFT code for the crystal's own cell, whose atoms were relaxed likewise, but on a k-mesh and with its symmetry kept. That widened the gap by 0.09 eV. DD-RSH-CAM's share of exact exchange falls from 100% at short range to 22% at long range, which is the inverse of the crystal's electronic permittivity, and is half way between at 0.3 Å. Where a band edge is made of d levels whose shell isn't full, DD-RSH-CAM's gap can be far too wide: by 1 to 3 eV in the monoxides from MnO to NiO (Liu et al., 2020, J. Phys.: Condens. Matter 32, 015502). In our tests it is 0.7 eV too wide in TiO₂, whose shell is empty, and in LiCoO₂, whose cobalt has no moment, it is 6.5 eV where HSE06 gives 4.2.", "At a charge of +4 the last holes include some on the host's atoms, up to 5.5 Å from the guest. Their level of 0.84 eV is hardly deeper, if at all, than that of a hole in the perfect crystal, which we estimate at 1.05 eV. So that charge isn't counted. Whether a charge more positive than +2 is stable isn't known.", "At each structure's end our DFT code searched for a lower electronic state, with the net spin free. The atoms were held in that search, so it can miss a state that is lower only once they have moved. At a charge of +2 the state that counts is that search's, with two unpaired electrons, and lies 0.63 eV below the state with no net spin from which the search began, which is part of its gain on relaxing. At a charge of 0 the state that counts is that search's, with opposed moments and no net spin, and lies 0.52 eV below the state with no net spin from which the search began, which is part of its gain on relaxing. At a charge of −2 the state that counts is that search's, with opposed moments and no net spin, and lies 0.19 eV below the state with no net spin from which the search began, which is part of its gain on relaxing.", "At a charge of +2 the defect was also relaxed from the structure and spin that it has in HSE06, which gave no clearly lower state that it holds tightly. At a charge of 0 the defect was also relaxed from the structure and spin that it has in HSE06, which gave no clearly lower state that it holds tightly. Last, this hybrid relaxed the defect straight from each supplied structure. At −1 and −2 that gave the state that counts, whose gain on relaxing is from there.", "With r²SCAN, VASP also relaxed the states that are stable or nearly so in a larger supercell, of 144 atoms whose images lie 12.4 Å apart, and corrected them likewise. That changed their energies by +0.03 eV at +3, −0.03 eV at +2, −0.01 eV at +1, +0.01 eV at 0, +0.01 eV at −1 and −0.01 eV at −2. DD-RSH-CAM wasn't run in that cell, and its energies at those charges are given the same changes. Any other charge takes the change of the nearest one that was repeated.", "As the Fermi level rises through the gap, the defect's charge seems to go from +4 to +2, then +1, then −1, then −2. (+4/+2) isn't settled, and came out 0.84 eV above the valence-band top and 6.00 eV below the conduction-band bottom. It takes more than one electron at once, but there the charge +3 lies 0.02 eV higher, so near that a negative U isn't shown. (+2/+1) lies 3.99 eV above the valence-band top and 2.86 eV below the conduction-band bottom. (+1/−1) lies 6.00 eV above the valence-band top and 0.84 eV below the conduction-band bottom. It takes more than one electron at once, but there the charge 0 lies 0.05 eV higher, so near that a negative U isn't shown. (−1/−2) lies 6.67 eV above the valence-band top and 0.18 eV below the conduction-band bottom.", "Counting from the valence-band top, the study from r²SCAN's energies, in HSE06's gap of 5.7 eV, has (+3/+2) at 0.68 eV; (+2/+1) at 2.71 eV; (+1/0) at 3.97 eV; (0/−2) at 5.07 eV. That puts (+3/+2) 5.00 eV, (+2/+1) 2.98 eV, (+1/0) 1.71 eV and (0/−2) 0.62 eV below HSE06's conduction-band bottom.", "At a charge of +2, with two unpaired electrons and 88% of the atoms' spin on one Ni, it has 4 O at 1.94 Å. At a charge of +1, with one unpaired electron and 84% of the atoms' spin on one Ni, it has 4 O at 1.97 to 1.99 Å. At a charge of +4, with two unpaired electrons and 77% of the atoms' spin on one Ni and one O, it has 4 O at 1.82 Å. At a charge of −1, with one unpaired electron and 80% of the atoms' spin on one Ni, it has 4 O at 1.98 to 2.30 Å. At a charge of −2, it has 3 O at 1.93 to 2.22 Å, and one O atom has moved 1.0 Å away from it.", "The defect's own relaxation in DD-RSH-CAM gained 0.88 eV at +4, 0.05 eV at +3, 0.68 eV at +2, 0.02 eV at +1, 0.61 eV at 0, 0.20 eV at −1 and 0.47 eV at −2.", "At a charge of +1 the defect can capture a hole from the valence-band top, which frees 3.99 eV. The atoms then move, by 2.4 amu^½ Å in mass-weighted distance, and give 1.03 eV to phonons, so the emission peaks at 2.96 eV. Of that relaxation, 0.34 eV is the correction for the cell's size, mostly for the ions' polarisation beyond it. The motion and its forces are only those within the cell. By the forces that set off that motion, the phonons' mean energy is 61 meV, and so the Huang–Rhys factor is 17. That makes the band 0.59 eV wide at half its height in the cold, and 0.65 eV at 300 K. The two states' parabolas cross 2.1 eV up, which is the classical barrier to capture without light. Any error in DD-RSH-CAM's gap passes into these energies. Stiff modes rule the phonons' mean energy, so the Huang–Rhys factor is a lower bound. This isn't the light of a transition within Ni's own d or f shells, which wasn't calculated. This hybrid's light, as it's calculated here, wasn't checked against measurement.", "Where Ni has a partly filled d or f shell, its levels are less sure, since its starting structures and spins come mostly from semilocal functionals, and a hybrid too can misplace such a shell. That near the conduction-band bottom, and at so high a charge, (−1/−2) may not lie in the gap at all, given the error of the correction for the cell's size. The study stops at a charge of −2, though the defect may have room for more electrons. So a level may be missing where the Fermi level is high.", "The search can miss holes that are trapped on separate anions, and the hybrid was given a further start for them only where its notes say so, on one choice of atoms. So a state with several holes may lie lower than any here, by some tenths of an eV or more, which would move or add levels on the valence band's side.", "No charge more positive than +4 was calculated, though it may reach one, so a level may be missing, and the formation energy too high."]}, "run_times": ["HSE06 single point, with a search for lower states, in our DFT code (72 atoms): 22 s on one H100.", "HSE06 relaxation, with a search for lower states, in our DFT code, 2 runs (72 to 73 atoms): 14 to 41 s each on one H100.", "HSE06 band edges of the host in our DFT code (12 atoms): 18 s on 16 vCPUs (AMD EPYC).", "HSE06 relaxation of the host's own cell in our DFT code (12 atoms): 77 s on 8 vCPUs (AMD EPYC).", "HSE06 band edges of the host in our DFT code (12 atoms): 34 s on 8 vCPUs (AMD EPYC).", "HSE06 relaxation, with a search for lower states, in our DFT code, 7 runs (73 atoms): 30 to 56 s each on one H200.", "DD-RSH-CAM single point, with a search for lower states, in our DFT code (72 atoms): 31 s on one H100.", "DD-RSH-CAM relaxation, with a search for lower states, in our DFT code, 2 runs (72 to 73 atoms): 22 to 70 s each on one H100.", "DD-RSH-CAM band edges of the host in our DFT code (12 atoms): 44 s on 16 vCPUs (AMD EPYC).", "DD-RSH-CAM relaxation of the host's own cell in our DFT code (12 atoms): 110 s on 8 vCPUs (AMD EPYC).", "DD-RSH-CAM band edges of the host in our DFT code (12 atoms): 155 s on 8 vCPUs (Intel Xeon).", "DD-RSH-CAM relaxation, with a search for lower states, in our DFT code, 7 runs (73 atoms): 45 to 153 s each on one H200.", "HSE06 relaxation, with a search for lower states, in our DFT code, 2 runs (73 atoms): 1,035 to 1,306 s each on 8 vCPUs (AMD EPYC).", "HSE06 single point, with a search for lower states, in our DFT code (73 atoms): 25 s on one H200.", "DD-RSH-CAM relaxation, with a search for lower states, in our DFT code, 2 runs (73 atoms): 3,235 to 3,387 s each on 8 vCPUs (AMD EPYC).", "DD-RSH-CAM single point, with a search for lower states, in our DFT code (73 atoms): 51 s on one H200.", "HSE06 single point of a reference in our DFT code (1 atoms): 104 s on 8 vCPUs (AMD EPYC).", "r²SCAN single point, with a search for lower states, in our DFT code, 6 runs (72 to 73 atoms): 40 to 154 s each on 8 vCPUs (AMD EPYC, Intel Xeon).", "r²SCAN single point of a reference in our DFT code (1 atoms): 5 s on 8 vCPUs (AMD EPYC).", "G₀W₀ of the host in our DFT code (12 atoms): 7 s on 32 vCPUs (AMD EPYC).", "G₀W₀ of a doped supercell in our DFT code, 2 runs (73 atoms): 67 to 68 s each on 16 vCPUs (AMD EPYC)."]}